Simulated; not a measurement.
{"formula": "C4H9NaO7", "space_group": "P-1", "property": "lattice thermal conductivity", "of": {"temperature_K": 600}, "method": {"name": "the phonons' Boltzmann equation with three-phonon, four-phonon and isotope scattering, and wave-like tunnelling between branches, on forces from r²SCAN+rVV10", "program": "The DFT code, phono3py 4.13 and FourPhonon 1.3, with our own scripts for the force constants", "known_error": "In our tests near 300 K, some in PBEsol, crystals that were too anharmonic for this method or had imaginary modes came out at 0.3 to 4 times the measured value."}, "notes": ["An element's sites are numbered in the order in which the structure lists them.", "Wavevectors q are in the reciprocal axes of the conventional cell.", "The remaining notes are on the crystal's structure and ground state.", "The gap in r²SCAN+rVV10 is typically 20 to 30% too narrow, by our tests."], "caution": "Some of these results are doubtful; see the notes after them.", "structure": {"cell": {"a": 5.858, "b": 6.078, "c": 11.143, "alpha": 103.76, "beta": 91.23, "gamma": 99.19}, "sites": [["Na", "2i", 0.2465, 0.4596, 0.0691], ["H", "2i", 0.0928, 0.2479, 0.4947], ["H", "2i", 0.1761, 0.1637, 0.2309], ["H", "2i", 0.1832, 0.8993, 0.0473], ["H", "2i", 0.1801, 0.7894, 0.906], ["H", "2i", 0.2408, 0.3621, 0.8272], ["H", "2i", 0.3644, 0.1642, 0.8366], ["H", "2i", 0.4231, 0.6904, 0.3574], ["H", "2i", 0.432, 0.1593, 0.199], ["H", "2i", 0.4809, 0.2266, 0.4306], ["C", "2i", 0.0571, 0.6888, 0.3503], ["C", "2i", 0.1897, 0.8077, 0.6485], ["C", "2i", 0.2837, 0.7165, 0.4193], ["C", "2i", 0.3385, 0.7643, 0.5413], ["O", "2i", 0.0271, 0.2029, 0.3693], ["O", "2i", 0.0485, 0.6382, 0.2364], ["O", "2i", 0.131, 0.2847, 0.5908], ["O", "2i", 0.1421, 0.7533, 0.9843], ["O", "2i", 0.2781, 0.1572, 0.1621], ["O", "2i", 0.2881, 0.8525, 0.7548], ["O", "2i", 0.3773, 0.3293, 0.8676]], "relaxed_in": "r²SCAN+rVV10", "starting_structure": "a measured one from the Crystallography Open Database"}, "values": {"conductivity_W_per_m_K": null}, "ground_state": {"method": "r²SCAN+rVV10", "program": "dft", "energy_above_hull_meV_per_atom": 103, "magnetic_order": "none"}, "notes_on_the_results": {"notes": ["The conductivity isn't settled, since the calculation gives its phonons a mean width of 44.2% of their frequencies, counting none as over 100%, which is too wide for the method, whose limit is 8%. That width may be the method's error, since the crystal has stiff bonds, with phonons up to 3662 cm⁻¹, and where such bonds swing, as in a molecular ion, this method can overstate four-phonon scattering. Without four-phonon scattering, whose calculated rates are unsure once they are so high, the mean width would be 6.9%. The fitted force constants give no imaginary phonon.", "Much of the heat would pass by tunnelling between modes, which this method overestimates in a crystal of weakly bound layers, chains or molecules. The solution itself came to 2.61 W/(m K), as a mean over directions. That and the figures below may be far off, and count as no values. In our tests, crystals that were too anharmonic mostly came out at 0.4 to 0.9 times their measured conductivities, but CuI at 4 times. The force constants were fitted to the forces in 142 randomly displaced supercells, with Born charges found by perturbation theory with r²SCAN.", "By direction, the solution came to 3.15 W/(m K) along a, 1.49 along b and 3.13 along c, and its principal values are 1.38, 3.09 and 3.37. The lowest lies 15° from b. The lowest isn't settled, since much of it is tunnelling between modes, which this method overestimates across weakly bound layers or chains. The middle principal value, 3.09, may be too high, since 95% of it is tunnelling between modes, which this method overestimates across weakly bound chains or molecules.", "The heat capacity is 3.07 MJ/(m³ K). In displacements as large as classical thermal motion's, the cubic forces are 23% of the harmonic ones. The strongest bonds set that figure, which says little of a loosely held atom. Over all the modes, most of which carry little heat, the phonons' widths are on average 44.2% of their frequencies, and would be 6.9% without four-phonon scattering. Four-phonon collisions make 56% of the scattering of those that carry the heat.", "Half of the heat is carried by phonons below 41 cm⁻¹, and nine tenths below 105, in a spectrum that reaches 3662 and whose widest gap runs from 2294 to 3142. Half is carried by free paths of over 1.9 nm, in modes that hold 0.52% of the heat capacity. Half is carried by phonons that are faster than 2.3 km/s, and half by those that live longer than 0.70 ps. These medians follow whichever modes still carry the heat, so more scattering can raise them.", "By frequency, in steps of 25 cm⁻¹ from zero, the shares of the heat are 22, 42, 19, 7, 2, 1, 1, 1 and 1%, with 4% above 225. By branch, counted from the lowest at each wavevector, the first 6 carry 32, 24, 16, 4, 3 and 6%, and the other 120 together 14%.", "These are the 8 modes with the largest shares of the heat on this mesh of 105 wavevectors, each with its number of equivalent wavevectors, its frequency, speed and lifetime, and their joint share: branch 1 at q = (1/7, 0, 0), ×2, 13 cm⁻¹, 2.3 km/s, 6.5 ps, 7.0%; branch 2 at q = (1/7, 0, 0), ×2, 20 cm⁻¹, 2.4 km/s, 6.1 ps, 6.9%; branch 3 at q = (1/7, 0, 0), ×2, 38 cm⁻¹, 4.5 km/s, 1.6 ps, 6.6%; branch 1 at q = (1/7, −1/5, 0), ×2, 26 cm⁻¹, 2.3 km/s, 2.5 ps, 3.4%; branch 3 at q = (0, 1/5, 0), ×2, 46 cm⁻¹, 3.7 km/s, 0.70 ps, 2.7%; branch 6 at q = (0, 0, 1/3), ×2, 64 cm⁻¹, 3.2 km/s, 0.68 ps, 1.9%; branch 1 at q = (1/7, −1/5, 1/3), ×2, 34 cm⁻¹, 2.4 km/s, 1.3 ps, 1.8%; branch 3 at q = (1/7, −1/5, 0), ×2, 44 cm⁻¹, 3.1 km/s, 0.70 ps, 1.8%. The modes nearest Γ also stand for the longer waves that the mesh misses, so their shares, and those of the lowest frequencies, depend on the mesh. The four-phonon rates are sampled at random, so the lifetime and share of a mode that is scattered mostly that way can be far off.", "It would be 12% higher without four-phonon scattering, the same with one isotope of each element, and the same by relaxation times. Tunnelling between modes gives 94% of it, or 2.5 W/(m K), which is left out of the shares of the heat above. In grains of 100 nm, whose walls scatter every phonon, it is 2.61 W/(m K), or 100% as much. That includes 2.5 W/(m K) of tunnelling, which was calculated again with the walls' scattering added to the modes' widths. Of the heat in those grains, tunnelling aside, half is carried below 41 cm⁻¹ and nine tenths below 107, and the lowest three branches carry 71%. Tunnelling isn't calculated again for the mean values without four-phonon scattering and with one isotope of each element, but is held at 2.5 W/(m K).", "By the fitted force constants, the lowest optical mode at Γ is 54 cm⁻¹, with 64% of its kinetic energy on O (19% on O6 and 16% on O1) and 31% on C (12% on C2); and the lowest mode of the waves that double the cell, at q = (0, 0, 1/2), is 20 cm⁻¹, moving the atoms mostly along b, with 68% of its kinetic energy on O (13% on O4 and 13% on O5) and 19% on Na. Under 40 cm⁻¹ the fit can be off by tens of cm⁻¹, and can hide a weak instability. A mode can be low because its atoms are heavy, so these shares needn't show which atom is held most loosely.", "At 600 K its phonons are strongly damped. Heat then also shifts their frequencies, which is left out, and can change the value by a third or more. The widths and the four-phonon share may be too high, and the conductivity too low, since the crystal has stiff bonds, with phonons up to 3662 cm⁻¹, and where such bonds swing, as in a molecular ion, this method can overstate four-phonon scattering. Hydrogen's zero-point motion is large, and its effect on the force constants is left out. In our test, r²SCAN gave LiH 1.5 times its measured conductivity, and NaH 3 times a pressed pellet's.", "In its harmonic spectrum, by frozen waves, a mode at Γ or on the zone's boundary is too soft, beside the calculation's noise, to be sure of its frequency or that it's real."]}, "run_times": {"this_property": ["Drawing of randomly displaced supercells: 9 s on 4 vCPUs (AMD EPYC).", "r²SCAN+rVV10 single point, 146 runs: from 4 s (126 atoms, 2 k-points) to 53 s (210 atoms, 6 k-points) on 16 vCPUs, summing to 40 min.", "r²SCAN DFPT permittivity and Born charges with their ground state (42 atoms, 30 k-points, further k-points of its own for the field's response): 44 s on 16 vCPUs (Intel Xeon).", "phono3py and FourPhonon, phonon Boltzmann transport with three-phonon scattering and randomly sampled four-phonon processes, after a fit of force constants to given forces (42 atoms, 105 three-phonon q-points): 60 min on 16 vCPUs (Intel Xeon).", "Together these used 27 vCPU-hours."]}}